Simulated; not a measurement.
{"formula": "Ra2US4", "space_group": "Pbam", "property": "refractive index and optical absorption", "method": {"name": "r²SCAN+rVV10 by independent particles, moved to HSE06's gap, without excitons, local fields, phonons or spin–orbit coupling", "program": "dft", "known_error": "We have no test on magnets, and in our tests on 54 other crystals with direct gaps over 1.2 eV, it missed the refractive index measured below the gap by 3% on average."}, "notes": ["Spin–orbit coupling, which is left out, splits a partly filled f shell, and may change the gap and this spectrum markedly.", "The onsets share the error of HSE06's gap. We have no test on such magnets, and in our tests on four magnetic dioxides of actinides HSE06 missed the measured gap by 0.3 eV on average.", "Coordinates of k are in the reciprocal axes of the conventional cell.", "The remaining notes are on the crystal's structure and ground state.", "Nearly all the compounds of Ra from which the hull is built are copies of like elements' compounds, so a missing competing phase is likelier than usual.", "A partly filled 5f shell has several states in r²SCAN, and a calculation can end in one that is up to 0.1 eV per atom above the lowest, with another gap and another ranking of the magnetic orders.", "The ground state's moments on uranium are the spins alone, without the orbital moments that spin–orbit coupling brings. The real moments on uranium, and their order, may be quite different, or they may vanish.", "r²SCAN puts the filled 5f levels of uranium too high and the empty ones too low, so the real gap may be much wider than r²SCAN's.", "With spin–orbit coupling a gap in r²SCAN+rVV10 is usually too narrow, so it needn't be nearer the real one than the gap without.", "r²SCAN+rVV10 can choose the wrong magnetic order, or give one to a crystal that really has none."], "caution": "Some of these results are doubtful; see the notes after them.", "structure": {"cell": {"a": 7.909, "b": 12.601, "c": 4.369}, "sites": [["Ra", "4g", 0.0763, 0.3216, 0], ["U", "2b", 0, 0, 0.5], ["S", "4g", 0.209, 0.0521, 0], ["S", "4h", 0.1326, 0.8073, 0.5]], "relaxed_in": "r²SCAN+rVV10", "starting_structure": "a guess, made by putting other elements into another crystal's structure, with its cell estimated from like compounds, by learned potentials and a fit to DFT's volumes"}, "values": {"refractive_index_at_long_wavelengths": 2.17, "electronic_permittivity": 4.72, "refractive_index_at_589_nm": 2.26, "refractive_index_at_589_nm_by_polarisation": {"along a": 2.23, "along b": 2.22, "along c": 2.34}, "birefringence_at_long_wavelengths": 0.076, "birefringence_at_589_nm": 0.126, "abbe_number": null, "onset_of_direct_absorption_at_1_per_μm_eV": 2.69, "onset_above_band_gap_eV": 0.14, "onset_of_direct_absorption_at_10_per_μm_eV": 3.4, "direct_absorption_at_589_nm_per_μm": 0, "efficiency_of_an_ideal_solar_cell_0.5_μm_thick_by_direct_absorption_percent": 8.3}, "ground_state": {"method": "r²SCAN+rVV10", "program": "dft", "energy_above_hull_meV_per_atom": 25, "magnetic_order": "ferromagnetic", "kind_of_order_is_decided_in_this_method": false}, "notes_on_the_results": {"notes": ["Every transition is moved up by 1.72 eV, which makes the least direct gap 2.60 eV, as in HSE06. The band gap in HSE06 is 2.55 eV, and without phonons nothing is absorbed between the two.", "The transition across r²SCAN+rVV10's least direct gap, at the zone-boundary point k = (0, 0, 0.5), is forbidden or nearly so: its Kane energy 2|p|²/m is under 0.01 eV. The first transition at that point whose mean Kane energy is 1 eV or more lies 2.58 eV higher.", "Some polarisation reaches 1 per μm at 2.65 eV, and at 2.77 eV all of them do, a spread of 0.11 eV. By axis, it is first reached at 2.72 eV along a, 2.77 eV along b and 2.65 eV along c.", "Up to 10 eV, the mean ε₂, smoothed by 0.1 eV, has peaks of 1.3 at 3.4 eV, 5.9 at 6.9 eV and 6.9 at 9.2 eV.", "The mean index rises by 0.0995 from 656 to 486 nm, for an Abbe number of 12.7, which doesn't count, since the crystal absorbs at or near those wavelengths.", "Sunlight (AM1.5G) offers 5.6 mA/cm² above the band gap of 2.55 eV, of which a film 500 nm thick on a mirror, with no reflection at its front, absorbs 4.0. With only the radiative loss of a perfect absorber with that gap, a film's efficiency would be 8.3%. That is as uncertain as the absorption near the edge.", "The shift exceeds the gap that it corrects, so the strength of the absorption near the edge is uncertain. Where that absorption is strong, the index is uncertain too, even at long wavelengths. In a magnet one shift for all transitions is crude, and those within an ion's own shell, which colour many such crystals, are missing. With uranium, spin–orbit coupling could lower the edge by anything from almost nothing to about 1.2 eV, and no value from this spectrum is corrected for that. If p, d or f levels of uranium form a band edge, spin–orbit coupling mixes them, which can brighten a weak or forbidden transition, though not one that parity forbids, and can shrink the spread between polarisations. r²SCAN+rVV10 misplaces the f levels of uranium, so the transitions from or to them are unreliable.", "The remaining notes are on the crystal's structure and ground state.", "The magnetic order is undecided, since the lowest states are too close to rank with confidence."]}, "run_times": {"this_property": ["HSE06 single point with band energies, 2 runs (14 atoms, 20 k-points, bands at 8 k-points, spin-polarised): 26 to 27 min each on 32 vCPUs (Intel Xeon).", "PBEsol+U single point, 2 runs (14 atoms, 6 k-points, spin-polarised): 20 to 64 s each on 4 vCPUs (Intel Xeon).", "PBEsol+U search for the lowest filling of the orbitals (14 atoms, 6 k-points, spin-polarised, light settings): 5.2 min on 4 vCPUs (Intel Xeon).", "r²SCAN+rVV10 single point with independent-particle optics, 2 runs (14 atoms, 135 k-points, spin-polarised): 2.3 min (1 k-point for the optics, 67 empty bands) and 24 min (120 empty bands, k·p interpolation between the k-points) on 16 vCPUs (Intel Xeon).", "Together these used 35 vCPU-hours."]}}